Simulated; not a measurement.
{"formula": "NdBi2O4Cl", "space_group": "P4/mmm", "property": "surface energy and band edges", "of": {"face": "(1 0 2)", "termination": "O, with O at 0.44 Å and Bi at 0.78 Å beneath it as cut"}, "method": {"name": "r²SCAN on a slab, with HSE06 for the band edges that are marked so", "program": "our DFT code", "known_error": "In our tests on ten faces, ionisation energies were on average 0.4 eV off in HSE06 and 0.8 in r²SCAN, and up to 1.1 and 1.7 too low (MgO), and seven faces' affinities 0.3 and 0.4 eV off on average, and up to 0.9 and 1.2; the surface energy is untested."}, "notes": ["The cut breaks 8.5 Bi–Cl (3.42 Å), 4.2 Bi–O (2.24 Å) and 4.2 Nd–O (2.45 Å) bonds per nm², for the two new faces together.", "The band edges leave out the 4f levels of Nd, which may really lie in the gap and set the ionisation energy or the affinity.", "The slab is bare and stoichiometric. A learned potential (PET-OMat) chose its cut and starting positions, from which r²SCAN relaxed it, with its middle held. A reconstruction may have been missed.", "The remaining notes are on the crystal's structure and ground state.", "Nd is calculated as trivalent, with its 4f electrons held in the core, so their moment and levels are left out. Its PAW file is pslibrary's, regenerated with an added f projector that was set by agreement with VASP.", "The gap in r²SCAN is typically 20 to 30% too narrow, by our tests.", "With spin–orbit coupling a gap in r²SCAN is usually too narrow, so it needn't be nearer the real one than the gap without.", "The ground state's values with spin–orbit coupling are our DFT code's without it, plus the changes that VASP finds in r²SCAN, since our DFT code can't add it with our PAW files that hold 4f electrons in the core."], "caution": "Some of these results are doubtful; see the notes after them.", "values": {"surface_energy_J_per_m2": 0.58, "ionisation_energy_eV": 6.02, "electron_affinity_eV": 4.29, "ionisation_energy_hse06_eV": 6.42, "electron_affinity_hse06_eV": 4.17, "gap_at_face_eV": 1.73, "tensile_surface_stress_averaged_over_directions_N_per_m": 0.9, "outer_atoms_move_out_from_slab_middle_A": {"O": -0.25}}, "structure": {"cell": {"a": 3.925, "c": 9.087}, "sites": [["Nd", "1a", 0, 0, 0], ["Bi", "2h", 0.5, 0.5, 0.281], ["O", "4i", 0, 0.5, 0.1621], ["Cl", "1b", 0, 0, 0.5]], "relaxed_in": "r²SCAN", "starting_structure": "a measured one from the Crystallography Open Database", "slab": {"atoms": 48, "thickness_A": 17.8, "surface_cell": {"a": 3.93, "b": 12.01, "gamma": 90.0}}}, "ground_state": {"method": "r²SCAN", "program": "our DFT code", "energy_above_hull_meV_per_atom": 0, "magnetic_order_without_4f_moments": "none"}, "notes_on_the_results": {"notes": ["The surface stress isn't converged with thickness: a thinner slab gives 0.6 N/m.", "The values leave out spin–orbit coupling, which takes the crystal's gap from 1.73 to 1.59 eV, and can move both band edges.", "The remaining notes are on the crystal's structure and ground state.", "The ground state's band edges weren't searched for again with spin–orbit coupling, so its gap with that may be too wide."]}, "run_times": {"this_property": ["The learned potential PET-OMat, first guess at the structure, which DFT may not use (8 atoms): 8 s on 4 vCPUs (AMD EPYC).", "The learned potential PET-OMat, screening and relaxations of candidate slabs, 3 runs (at most 128 atoms): from 56 s (1 face) to 5.8 min (13 faces) on 16 vCPUs (AMD EPYC), summing to 8.2 min.", "Our DFT code, r²SCAN relaxation in a fixed cell, 6 runs (cell with vacuum): from 19 s (48 atoms, 9 k-points, 2 steps) to 56 s (48 atoms, 10 k-points, 7 steps) on 16 vCPUs (Intel Xeon), summing to 4.1 min.", "Our DFT code, r²SCAN single point, 7 runs: from 18 s (8 atoms, 108 k-points) to 83 s (32 atoms, 16 k-points, cell with vacuum) on 4 vCPUs (Intel Xeon), summing to 4.3 min.", "Our DFT code, r²SCAN single point, 5 runs (cell with vacuum): from 17 s (48 atoms, 16 k-points) to 76 s (48 atoms, 12 k-points) on 16 vCPUs (Intel Xeon), summing to 3.5 min.", "Our DFT code, r²SCAN single point with band energies, 3 runs (cell with vacuum): from 25 s (48 atoms, 12 k-points, bands at 21 k-points) to 1.7 min (72 atoms, 8 k-points, bands at 18 k-points) on 16 vCPUs, summing to 2.7 min.", "Our DFT code, r²SCAN single point with band energies (8 atoms, 64 k-points, bands at 1 k-point): 6 s on 4 vCPUs (Intel Xeon).", "Our DFT code, HSE06 single point with band energies (8 atoms, 64 k-points, bands at 1 k-point): 19 s on 16 vCPUs (AMD EPYC).", "Our DFT code, HSE06 single point, 3 runs (cell with vacuum): from 4.1 min (32 atoms, 9 k-points) to 16 min (48 atoms, 3 k-points) on 16 vCPUs, summing to 26 min.", "Together these used 12 vCPU-hours.", "These runs were for 3 cuts of its faces together."]}}